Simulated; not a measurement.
{"formula": "CsNbV2O8", "space_group": "P2_1/m", "property": "effective masses", "method": {"name": "r²SCAN without spin–orbit coupling or phonons, as the bare bands' conductivity masses, averaged over each edge's carriers at 300 K", "program": "The DFT code and BoltzTraP2 26.3.1"}, "notes": ["A carrier's mass is the harmonic mean over directions.", "The distance to the next band is the least at one k-point, among the states within 0.1 eV of the edge.", "Coordinates of k are in the reciprocal axes of the conventional cell.", "The remaining notes are on the crystal's structure and ground state.", "In a chromate or an alkali metal's vanadate, the gap in r²SCAN can be too wide, as four were by 15 to 23% in our tests."], "caution": "Some of these results are doubtful; see the notes after them.", "structure": {"cell": {"a": 9.089, "b": 5.639, "c": 16.676, "beta": 105.87}, "sites": [["Cs", "2e", 0.0836, 0.25, 0.1193], ["Cs", "2e", 0.8979, 0.25, 0.3906], ["Nb", "2e", 0.4229, 0.25, 0.3466], ["Nb", "2e", 0.5599, 0.25, 0.1512], ["V", "2e", 0.1868, 0.25, 0.7932], ["V", "2e", 0.3476, 0.25, 0.5549], ["V", "2e", 0.6682, 0.25, 0.9601], ["V", "2e", 0.8213, 0.25, 0.6602], ["O", "2e", 0.0245, 0.25, 0.7047], ["O", "2e", 0.1312, 0.25, 0.8766], ["O", "2e", 0.1656, 0.25, 0.5462], ["O", "2e", 0.3784, 0.25, 0.4583], ["O", "2e", 0.4582, 0.25, 0.2383], ["O", "2e", 0.6786, 0.25, 0.0643], ["O", "2e", 0.7918, 0.25, 0.561], ["O", "2e", 0.8409, 0.25, 0.9503], ["O", "4f", 0.2554, 0.0056, 0.3096], ["O", "4f", 0.2908, 0.5055, 0.789], ["O", "4f", 0.4261, 0.0041, 0.0886], ["O", "4f", 0.4268, 0.5017, 0.6128]], "relaxed_in": "r²SCAN", "starting_structure": "a calculated one from the Materials Project"}, "values": {"electron_mass_mₑ": 4.1, "electron_masses_by_direction_mₑ": {"along b": 2.2, "at 17° from c": 6.0, "at 17° from the normal to the bc plane": 8.4}, "electron_density_of_states_mass_mₑ": 8.9, "effective_density_of_conduction_states_at_300_K_per_cm3": 6.6e+20, "conduction_bottom_at": "Γ", "distance_to_the_next_conduction_band_eV": 0.0, "hole_mass_mₑ": 13, "hole_masses_by_direction_mₑ": {"along b": 7.5, "at 12° from [10−1]": 17, "at 22° from [101]": 28}, "hole_density_of_states_mass_mₑ": 13, "effective_density_of_valence_states_at_300_K_per_cm3": 1.2e+21, "valence_top_at": "near k = (0.5, 0.3, −0.25)", "distance_to_the_next_valence_band_eV": 0.0}, "ground_state": {"method": "r²SCAN", "program": "dft", "energy_above_hull_meV_per_atom": 0, "magnetic_order": "none"}, "notes_on_the_results": {"notes": ["HSE06 puts the conduction bottom near k = (0.15, 0.19, 0.19), so the electrons' masses may differ from these.", "HSE06 puts the valence top at zone-boundary point k = (0.5, 0, 0), so the holes' masses may differ from these."], "on_the_method": {"known_error": "We have no test on bands as narrow as its electrons' and holes', whose masses depend strongly on the functional, and whose real carriers often hop as small polarons."}}, "run_times": {"this_property": ["r²SCAN single point with band energies, 7 runs (48 atoms, 12 k-points): from 11 s (bands at 2 k-points) to 3.5 min (bands at 320 k-points) on 16 vCPUs (AMD EPYC), summing to 11 min.", "BoltzTraP2, band interpolation and Boltzmann transport (48 atoms, 22 bands, 522 irreducible k-points): 18 s on 4 vCPUs (AMD EPYC).", "Together these used 2.9 vCPU-hours."]}}